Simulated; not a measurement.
{"formula": "Ba2SrAl2P4", "space_group": "C2/m", "property": "barrier to an ion's migration", "of": {"ion": "Ba", "charge": 2, "mechanism": "vacancy", "path": "the easiest"}, "method": {"name": "r²SCAN+rVV10 in a supercell, on paths from nudged elastic bands in the learned potential PET-MAD", "program": "The DFT code, with UPET 0.3.1 and ASE 3.30 for the paths", "known_error": "For doubly charged ions in crystals without moments we have compared only four barriers with measurements, which plain r²SCAN missed by 0.1 to 0.3 eV, three of them too low."}, "notes": ["The barrier is the least energy, above the lowest form of one isolated vacancy, at which the hops that were found join into an endless path. The energy to make the vacancy, its binding to other defects, and zero-point motion are left out.", "The supercell has 54 atoms and repeats every 10.8 Å, with the crystal's lattice held. The vacancy is made by removing Ba²⁺, against a uniform background charge, so no polaron goes with it.", "The potential's own figures and the size corrections come from structures that the learned potential PET-MAD relaxed and DFT didn't. The potential was trained on r²SCAN, and has no notion of charge.", "Each energy has its own size correction, for the strain between the defect and its periodic copies, which the potential finds in a cell of 324 atoms. By a sum over point charges, the charge's interaction with its copies makes the barrier too high by about 0.9 eV divided by the static permittivity, which wasn't calculated.", "The search follows a limited number of forms and hops, and can miss a lower path.", "Fixed settings of the search for hops, unless a run says otherwise: BFGS relaxes the defect's forms to 0.015 eV/Å or for 150 steps, whichever comes first. Each hop is first relaxed halfway along, in up to 5 of the roomiest ways past the atoms in between. Only hops that may bear on a barrier, and a few more, get a band, by one of those ways. Another way gets one only if its middle lies below that band's top, so a lower way can be missed. A band starts with 5 to 9 images between its ends, and has springs of 1 eV/Å² and the improved tangent. FIRE moves it to 0.3 eV/Å or for 25 steps, and then, with its top image climbing and looser limits for the others, to 0.04 eV/Å or for 80 steps. A band that passes a resting place is split there. A top image that hasn't settled is then moved on its own, by BFGS. A hop is given up if its ends relax to other places, if over 0.12 eV/Å is left on its top image, or if an atom jumps over 2.2 Å between images. In a larger cell BFGS relaxes each form and saddle to 0.01 eV/Å or for 110 steps, with a saddle kept from moving along its unstable mode, or along its band if none is found. It counts as lost there if its fastest atom's distance to one of its 4 nearest neighbours changes by over 0.3 Å. Any band still running 120 minutes into the search is stopped, and so is any relaxation at 180 minutes.", "Fixed settings of the denser bands in PET-MAD: up to 12 hops that still have no saddle, and may decide the easiest path or the barrier that was asked for, get such bands from two starts, and keep the lower. Those have 7 to 35 images between their ends, whatever number the run has set, and springs of 5 eV/Å². FIRE moves them whole for up to 250 steps, and only then do their top images climb, by BFGS. They are given up 220 minutes into the search, and in this potential the search's other two limits on time are 180 minutes longer than usual.", "Fixed settings of DFT's correction of a hop: it takes up to 10 quasi-Newton steps, which start from the potential's force constants and move no atom over 0.2 Å. They end once the next is predicted to change the energy by under 0.02 eV, or 0.06 after the last that is allowed, and that change is added. A saddle whose first forces reach 0.15 eV/Å (rms) is also tested by a step off it, if any step is left."], "caution": "The crystal's structure or ground state is in some doubt; see the notes after the results.", "structure": {"cell": {"a": 15.961, "b": 4.06, "c": 7.732, "beta": 111.05}, "sites": [["Ba", "4i", 0.1235, 0, 0.5438], ["Sr", "2a", 0, 0, 0], ["Al", "4i", 0.3275, 0, 0.0269], ["P", "4i", 0.2125, 0, 0.1707], ["P", "4i", 0.4684, 0, 0.2558]], "relaxed_in": "r²SCAN+rVV10", "starting_structure": "a calculated one from the Alexandria database"}, "values": {"barrier_eV": 0.77, "path_crosses_the_crystal": "along b", "hops_calculated_in_DFT": [{"between": "two Ba sites", "length_Å": 4.06, "direction": "along b", "saddle_above_the_lowest_form_eV": 0.77}], "neighbours_of_the_moving_ion": {"at_the_limiting_saddle": "3 P at 2.88 to 3.12 Å, 2 more P at 3.63 Å and 2 Al at 3.64 to 4.18 Å", "nearest_other_atom_there": "Ba at 3.96 Å", "nearest_P_there_had_they_not_moved": "2.68 to 3.11 Å", "nearest_P_when_it_is_on_its_lattice_site": "7 at 3.21 to 3.64 Å"}, "size_correction_in_the_barrier_eV": -0.16, "by_the_learned_potential_alone": {"barrier_eV": 0.76, "energies_along_the_limiting_hop_without_size_correction_eV": [0.0, 0.18, 0.5, 0.8, 0.92, 0.82, 0.54, 0.18, 0.0], "limiting_hop_bows_by_Å": 0.6}}, "ground_state": {"method": "r²SCAN+rVV10", "program": "dft", "energy_above_hull_meV_per_atom": 30, "magnetic_order": "none"}, "notes_on_the_results": {"notes": ["On the potential's vacancy and saddle, r²SCAN+rVV10 found forces of 0.13 eV/Å (rms). Relaxing them in r²SCAN+rVV10 moved atoms by up to 0.14 Å. That took 1 step for the vacancy and 2 steps for the saddle.", "Of 4 candidate hops, the potential has a finished band for 3. With no correction for the cell's size, it has the limiting hop's top at 0.92 eV. The lowest hops that this calculation left to the potential are one of 3.75 Å in the ac plane, with its top at 1.14 eV; one of 4.78 Å, at 1.95 eV. Those with no finished band include one of 5.53 Å, whose roughly relaxed middle lies at 4.08 eV.", "By the potential alone, on structures that it relaxed and with its size corrections, joining hops into one network in the ab plane takes 1.2 eV more than its own easiest path.", "No barrier is given for all three directions, since Ba's sites don't join up in all three directions by hops of up to 6.3 Å, the longest that the search follows.", "In the supercell the potential has 0.92 eV for the saddle that limits its own easiest path, and on the same structures, with no atom moved, a second potential, PET-OMat, has 0.82 eV.", "The remaining notes are on the crystal's structure and ground state.", "At its size, the gap in r²SCAN+rVV10 is typically 20 to 40% too narrow, by our tests, and can be under half the real one."]}, "run_times": {"this_property": ["The learned potential PET-MAD, relaxations and nudged elastic bands for a vacancy's hops, then single points of the smaller cell in PET-OMat (53 atoms, at least 3 paths, minima and saddles relaxed again with 323 atoms): 99 s on 16 vCPUs (Intel Xeon).", "The learned potential PET-MAD, finite-difference Hessian to precondition DFT's steps, 2 runs (53 atoms): 55 to 56 s each on 4 vCPUs (AMD EPYC).", "r²SCAN+rVV10 single point, 6 runs (53 atoms, 4 k-points, charged cell): 12 to 19 s each on 16 vCPUs (Intel Xeon), summing to 93 s.", "Together these used 59 vCPU-minutes."]}}